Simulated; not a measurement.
{"formula": "Sc2RuP", "space_group": "Amm2", "property": "optical response and colour of a metal", "method": {"name": "r²SCAN", "program": "dft", "known_error": "In our tests on 21 metals, its reflectance near 633 nm missed the measured one by 4 percentage points in the median, but by 19 to 28 in copper, TiN and AuAl₂, and in an earlier test by 38 in VN."}, "notes": ["The spectrum is that of independent particles, without local fields or spin–orbit coupling. The free electrons' damping isn't calculated, but taken as 0.1 eV. The transitions between bands are smeared by 0.1 eV, and their lifetimes, which would smooth peaks and dips, are left out.", "A reflectance is a flat surface's at normal incidence, and the colour is that of its mirror reflection in daylight. They and ε are means over polarisations. The film is free-standing and has that mean ε, and the sunlight is AM1.5G. The sphere is far smaller than the wavelength, and a value for a range is a mean over photon energy.", "The lowest plasmon is taken as the first energy at which ε₁ rises through zero with an ε₂ under 2, or under 5 if that zero is sharp. The strongest peak of energy loss can lie far higher. Over 8 eV ε₁ often grazes zero, so the plasmon can be many eV wide, and another zero could have counted. Its energy hasn't been tested against measurement."], "structure": {"cell": {"a": 3.787, "b": 3.724, "c": 9.941}, "sites": [["Sc", "2a", 0, 0, 0], ["Sc", "2b", 0.5, 0, 0.2816], ["Ru", "2a", 0, 0, 0.7159], ["P", "2b", 0.5, 0, 0.5634]], "relaxed_in": "r²SCAN", "starting_structure": "a calculated one from the Alexandria database"}, "values": {"unscreened_plasma_energy_of_free_electrons_eV": 3.17, "least_unscreened_plasma_energy_over_polarisations_eV": 2.53, "polarisation_of_plasmon_and_onset": "along a", "lowest_plasmon_eV": 16.73, "interband_onset_eV": null, "reflectance_percent": {"450 nm": 51, "550 nm": 57, "633 nm": 57, "650 nm": 57}, "permittivity_at_633_nm": {"ε1": 2.2, "ε2": 25}, "interband_ε2": {"0.5 eV": 43, "0.75 eV": 38, "1 eV": 34, "1.25 eV": 27, "1.5 eV": 26, "2 eV": 25, "3 eV": 14, "5 eV": 8.1}, "colour_CIELAB": {"L*": 80, "a*": -1, "b*": 5, "C*": 5}, "sunlight_absorbed_by_an_opaque_piece_percent": 43, "daylight_through_a_10_nm_film_percent": 20, "width_of_hyperbolic_range_eV": 0.0, "absorption_of_a_small_sphere_in_water_um2_per_um3": {"400 to 700 nm": 15, "700 to 1350 nm": 4.3}, "mean_interband_ε2_from_800_to_2500_nm": 33}, "ground_state": {"method": "r²SCAN", "program": "dft", "energy_above_hull_meV_per_atom": 121, "magnetic_order": "none"}, "notes_on_the_results": {"notes": ["The free electrons' plasma energy is 3.17 eV (3.8 along a, 3.1 along b and 2.5 along c). The plasmon is given for light polarised along a, where the crystal conducts best. That polarisation's ε₁ first rises through zero at 0.66 eV, but with an ε₂ of 36 that is too damped to count as a plasmon. The lowest zero that is sharp, or has little loss, is the plasmon at 16.73 eV. By axis, the lowest plasmons are: none under 8 eV (a zero at 0.66 eV is too damped) along a, none under 8 eV (a zero at 0.57 eV is too damped) along b and 6.68 eV (a zero at 0.51 eV is too damped) along c.", "Up to 8 eV, the mean ε₂ of the transitions between bands has a local peak of 11 at 4.0 eV. For light polarised along a, the ε₂ of the transitions between bands is already over 1 at 0.3 eV, the lowest energy that is looked at, so no onset is given. A clear window, in which it stays under 1 just above the plasmon, is looked for only where the plasmon lies under 5 eV.", "At 633 nm, by axis, ε is 2.2 + 32i along a, −5.5 + 18i along b and 10 + 25i along c. Depending on the polarisation, it reflects 60% along a, 59% along b and 53% along c, a contrast of 7 points.", "Between 0.5 and 5 eV, a small sphere of it in water absorbs with its most prominent peak at 3.56 eV, where its cross-section for each volume is 41 μm² per μm³ and ε is −2.4 + 7.2i for the polarisation that absorbs most. By 5 eV that cross-section has risen further, to 61. The sphere's plasmon needs ε₁ near −3.5 and a small ε₂.", "From 0.51 eV to 2.40 eV, ε₁ is negative for one polarisation and positive for another, and that is the widest of several such stretches. But to count as hyperbolic it has to be larger in size than ε₂ in both, and no such range is 0.05 eV wide. Within that stretch it comes nearest at 1.12 eV, where ε is 8.8 + 33i along a, −12 + 32i along b and 16 + 26i along c."]}, "run_times": {"this_property": ["r²SCAN single point with independent-particle optics (4 atoms, 864 k-points, 432-point k-mesh for the optics, 60 bands, k·p interpolation between the k-points): 27 s on 4 vCPUs (AMD EPYC)."]}}